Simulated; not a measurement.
{"formula": "As3P", "space_group": "Cmcm", "property": "band gap", "method": {"name": "HSE06, without phonons or spin–orbit coupling", "program": "dft", "known_error": "In our tests HSE06 closed several narrow gaps, of up to 0.3 eV, and an optical one of 0.75 eV. A zero can also be false where the real crystal has a lower symmetry."}, "structure": {"cell": {"a": 7.184, "b": 8.588, "c": 5.42}, "sites": [["As", "4c", 0, 0.2275, 0.25], ["As", "8g", 0.2455, 0.5334, 0.25], ["P", "4c", 0, 0.7144, 0.25]], "relaxed_in": "r²SCAN", "starting_structure": "a calculated one from the Alexandria database"}, "values": {"band_gap_eV": 0.0}, "ground_state": {"method": "r²SCAN", "program": "dft", "energy_above_hull_meV_per_atom": 77, "band_gap_eV": 0.0, "magnetic_order": "none"}, "notes_on_the_results": {"notes": ["The valence and conduction bands overlap, by at least 0.62 eV."]}, "run_times": {"this_property": ["HSE06 single point with band energies (8 atoms, 108 k-points, bands at 12 k-points): 30 s on 16 vCPUs (AMD EPYC)."]}}